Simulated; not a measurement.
{"formula": "Ba3In", "space_group": "P6_3/mmc", "property": "magnetic ground state among collinear orders", "method": {"name": "r²SCAN", "program": "dft", "known_error": "On metals with no moment on V to Ni or in an f shell in our tests, it told rightly whether a magnet has a net moment or is an antiferromagnet in 4 of 7, gave moments to 7 of 18 that have no magnetic order, and made weak magnets' moments several times too large. Its competing phases and elements may have used any of our builds. Put on one zero, their energies agreed within 0.13 meV per atom in nine of ten, but about one magnetic run in fifty ended in another state."}, "notes": ["The moments are spins alone, and a site's is that within a sphere whose radius is about 0.4 of its atom's shortest bond."], "caution": "Some of these results are doubtful; see the notes after them.", "structure": {"cell": {"a": 8.233, "c": 6.114}, "sites": [["Ba", "6h", 0.8198, 0.6396, 0.25], ["In", "2c", "1/3", "2/3", 0.25]], "relaxed_in": "r²SCAN", "starting_structure": "a guess, made by putting other elements into another crystal's structure, and relaxing or resizing it with learned potentials"}, "values": {"magnetic_order": "ferromagnetic", "kind_of_order_is_decided_in_this_method": false, "net_moment_μB_per_formula_unit": 0.82, "magnetisation_T": 0.053, "site_moments_μB": {"Ba": 0.09}, "spin_polarisation_at_fermi_level_percent": -7}, "ground_state": {"method": "r²SCAN", "program": "dft", "energy_above_hull_meV_per_atom": 58}, "notes_on_the_results": {"notes": ["By their coarse meshes of k-points, the list's energies can be several meV off.", "The polarisation is averaged over about 0.1 eV, and is negative since it favours the minority spin.", "The crystal lies 58 meV per atom above another structure of this formula, one from OQMD in space group P6_3/m.", "The magnetic order is undecided, since a rougher run with opposed spins, which are slight within the atomic spheres, ended near or below parallel spins and wasn't followed up. The values are for the lowest of the other states. DFT often gives a metal weak moments that the real one lacks, so this one's may not be real.", "No state is clearly lower than this one, of those found from seven collinear starts. The list's distances and energies, per Ba, are from rougher runs with fewer k-points, on the structure relaxed from parallel spins. With the two compared states relaxed and with the full k-points, the best other state lies 9.4 meV per Ba higher. One rougher run, whose opposed spins are slight within the atomic spheres, ended 2.7 meV per Ba above parallel spins, and isn't counted among the other states. So parallel spins may lead by less or not at all."]}}